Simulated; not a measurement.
{"formula": "K4Si23", "space_group": "Pm-3n", "property": "relaxed structure and ground state", "method": {"name": "vdW-DF3-opt2", "program": "VASP 6.6.1", "in_general": "The crystal is relaxed with density functional theory in VASP, a plane-wave PAW code, using vdW-DF3-opt2, a nonlocal van der Waals functional, with spin. DFT starts from a learned potential's guess (PET-MAD or PET-OMat) where that lies near the starting structure, and from the starting structure too where the guess goes far. A few collinear magnetic orders are tried wherever a moment survives, and the relaxation keeps the starting symmetry unless such an order lowers it. All this is at 0 K, for perfectly ordered crystals, without zero-point energy, spin–orbit coupling or a Hubbard U. VASP gives the energies, forces and stresses, and our own optimiser moves the atoms and the cell, with the stress corrected for the finite cutoff."}, "structure": {"cell": {"a": 10.293}, "sites": [["K", "2a", 0, 0, 0], ["K", "6c", 0.25, 0, 0.5], ["Si", "6d", 0.25, 0.5, 0], ["Si", "16i", 0.1848, 0.1848, 0.1848], ["Si", "24k", 0, 0.1182, 0.3069]], "relaxed_in": "vdW-DF3-opt2", "starting_structure": "a calculated one from the Materials Project", "before_relaxation": {"space_group": "Pm-3n", "cell": {"a": 10.285}, "sites": [["K", "2a", 0, 0, 0], ["K", "6c", 0.25, 0, 0.5], ["Si", "6d", 0.25, 0.5, 0], ["Si", "16i", 0.185, 0.185, 0.185], ["Si", "24k", 0, 0.1184, 0.3066]]}}, "values": {"volume_Å3_per_atom": 20.19, "density_g_per_cm3": 2.44, "formation_energy_eV_per_atom": -0.041, "band_gap_eV": 0.0, "magnetic_order": "none"}, "notes_on_the_results": {"notes": ["Relaxed K₄Si₂₃: space group Pm-3n, 54 atoms in the primitive cell, 20.19 Å³ per atom, 2.44 g/cm³", "Neighbours: K1 has 20 Si (8 at 3.29 and 12 at 3.39 Å). K2 has 24 Si at 3.47 to 3.97 Å. Si1 has 4 Si at 2.41 Å and 4 K at 3.64 Å. Si2 has 4 Si (1 at 2.33 and 3 at 2.38 Å) and 4 K (1 at 3.29 and 3 at 3.82 Å) [12 more Si at 3.80 to 3.86 Å]. Si3 has 4 Si (2 at 2.38, 1 at 2.41 and 1 at 2.43 Å) and 4 K (1 at 3.39, 2 at 3.47 and 1 at 3.97 Å) [10 more Si at 3.83 to 3.91 Å].", "Formation energy: −0.041 eV per atom, from bcc K (space group Im-3m) and Si (space group Fd-3m).", "Magnetism: no moments survive from a start with parallel spins.", "Band gap (vdW-DF3-opt2): none, so it is a metal. Its Fermi level lies about 0.6 eV above a gap of about 1.1 eV, with 8 electrons between them for every 54 atoms. The density of states at the Fermi level, averaged over about 0.1 eV, is 0.35 per eV per atom."]}, "run_times": {"this_calculation": ["The learned potential PET-MAD, first guess at the structure, which DFT may not use (54 atoms): 16 s on 4 vCPUs (Intel Xeon).", "VASP, vdW-DF3-opt2 single point, 2 runs (54 atoms): 2.5 min (4 k-points, spin-polarised, light settings) and 5.2 min (54 k-points) on 32 vCPUs.", "The learned potential PET-OMat, finite-difference Hessian to precondition DFT's relaxation (54 atoms): 11 s on 4 vCPUs (Intel Xeon).", "VASP, vdW-DF3-opt2 relaxation (54 atoms, 3×3×3 k-mesh, 4 steps): 5.8 min on 32 vCPUs (Intel Xeon).", "VASP, vdW-DF3-opt2 single point with band energies (54 atoms, 54 k-points, bands at 26 k-points): 12 min on 32 vCPUs (AMD EPYC).", "Together these used 14 vCPU-hours."]}}